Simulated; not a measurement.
{"formula": "GaSb", "space_group": "F-43m", "property": "the optical frequencies, with the atoms that move in each", "method": {"name": "lattice dynamics at Γ, starting from the crystal as relaxed in HSEsol", "program": "our DFT code", "run_in": "HSEsol", "as_run": ["Our DFT code calculated the vibrations at Γ by perturbation theory in HSEsol, for the relaxed crystal."], "in_general": "The harmonic frequencies at the zone centre of the primitive cell are calculated in the ground state's own method and magnetic order, for a metal or an insulator. They leave out the longitudinal shift, anharmonicity and the rest of the zone, so they can't show that a crystal is stable. Against 15 or more crystals' measurements, r²SCAN's and HSE06's highest frequency was typically 2 or 3% off, more if soft. Our DFT code gives the force constants, or VASP the forces on displaced atoms, from which our own scripts take them. The scripts impose the crystal's symmetry and the acoustic sum rule, and find the modes."}, "notes": ["Our DFT code calculated the vibrations at Γ by perturbation theory in HSEsol, for the relaxed crystal."], "values": {"lowest_optical_vibration_at_Γ_in_cm⁻¹": 232, "highest_vibration_at_Γ_without_the_longitudinal_shift_in_cm⁻¹": 232}, "structure": {"cell": {"a": 6.079}, "sites": [["Ga", "4a", 0, 0, 0], ["Sb", "4c", 0.25, 0.25, 0.25]], "relaxed_in": "HSEsol", "starting_structure": "a calculated one from the Materials Project"}, "notes_on_the_results": {"notes": ["Optical vibrations at Γ in cm⁻¹: 232 (×3). Its kinetic energy is 64% Ga and 36% Sb. In a polar crystal these are the transverse frequencies.", "Each element's frequency in cm⁻¹, if one of its atoms moved in every primitive cell, all in step, with the other atoms held, as a root mean square over sites and directions: Ga 185 and Sb 140. The root mean square of all the frequencies at Γ, with the three acoustic ones as zero, is 164 cm⁻¹."]}, "run_times": {"this_calculation": ["Our DFT code, HSEsol DFPT Γ-point phonons with their ground state (2 atoms, 9×9×9 k-mesh): 49 s on 32 vCPUs (AMD EPYC)."]}}